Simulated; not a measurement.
{"formula": "La3Si2O8F", "space_group": "C2/c", "property": "lattice thermal conductivity", "of": {"temperature_K": 600}, "method": {"name": "the phonons' Boltzmann equation with three-phonon, four-phonon and isotope scattering, and wave-like tunnelling between branches, on forces from r²SCAN", "program": "The DFT code, phono3py 4.13 and FourPhonon 1.3, with our own scripts for the force constants", "known_error": "In our test of r²SCAN near 300 K on 7 crystals with such strongly damped phonons, it was typically a factor of 1.4 from the measured value, and mostly too low."}, "notes": ["The crystal is taken as perfectly ordered, and any mixing of its elements on one kind of site, as in a solid solution, would usually lower the conductivity, and greatly if their masses differ widely.", "The conductivity is a mean over directions, for the perfect lattice as it is at 0 K, whether or not that survives to this temperature.", "The force constants were fitted to the forces in 70 randomly displaced supercells, with Born charges found by perturbation theory with r²SCAN.", "The strongest bonds set the cubic forces' share, which says little of a loosely held atom.", "The carriers' medians are weighted by the heat that each mode carries, and that of the free path needn't be the product of the other two. These medians follow whichever modes still carry the heat, so more scattering can raise them.", "Branches are counted from the lowest at each wavevector.", "The phonons' mesh has 210 wavevectors, and a listed mode's share of the heat is that of all its equivalent wavevectors together. The modes nearest Γ also stand for the longer waves that the mesh misses, so their shares, and those of the lowest frequencies, depend on the mesh. The four-phonon rates are sampled at random, so the lifetime and share of a mode that is scattered mostly that way can be far off.", "Tunnelling between branches is in the conductivity, and is left out of the shares of the heat and of the medians.", "An element's sites are numbered in the order in which the structure lists them.", "Wavevectors q are in the reciprocal axes of the conventional cell.", "The remaining notes are on the crystal's structure and ground state.", "The gap in r²SCAN is typically 20 to 30% too narrow, by our tests."], "caution": "Some of these results are doubtful; see the notes after them.", "structure": {"cell": {"a": 13.659, "b": 6.514, "c": 8.976, "beta": 96.99}, "sites": [["La", "4e", 0, 0.1039, 0.25], ["La", "8f", 0.1722, 0.4005, 0.6785], ["Si", "8f", 0.1595, 0.046, 0.0237], ["O", "8f", 0.0763, 0.1318, 0.5392], ["O", "8f", 0.1422, 0.2355, 0.1349], ["O", "8f", 0.1526, 0.1022, 0.8469], ["O", "8f", 0.2328, 0.443, 0.4223], ["F", "4e", 0, 0.4911, 0.25]], "relaxed_in": "r²SCAN", "starting_structure": "a guess, made by putting other elements into another crystal's structure, and relaxing or resizing it with learned potentials"}, "values": {"conductivity_W_per_m_K": 1.4, "conductivity_by_axis_W_per_m_K": {"a": 1.3, "b": 1.4, "c": 1.6}, "principal_conductivities_W_per_m_K": [1.2, 1.4, 1.6], "isotopically_pure_conductivity_W_per_m_K": 1.4, "conductivity_in_100_nm_grains_W_per_m_K": 1.3, "conductivity_by_axis_within_one_100_nm_grain_W_per_m_K": {"a": 1.2, "b": 1.2, "c": 1.5}, "frequency_below_which_heat_is_carried_in_100_nm_grains_cm-1": {"50%": 58, "90%": 496}, "percent_of_heat_by_the_lowest_three_branches_in_100_nm_grains": 60, "lattice_thermal_diffusivity_mm2_per_s": 0.53, "isochoric_heat_capacity_MJ_per_m3_K": 2.65, "heat_carriers": {"median_free_path_nm": 8.6, "median_speed_km_per_s": 2.6, "median_lifetime_ps": 3.0, "percent_of_heat_capacity_that_carries_half_the_heat": 0.55}, "frequency_below_which_heat_is_carried_cm-1": {"50%": 52, "90%": 471}, "percent_of_heat_by_frequency_cm-1": {"0 to 100": 71, "100 to 200": 10, "200 to 300": 3, "300 to 400": 3, "400 to 500": 4, "500 to 600": 3, "600 to 700": 0, "700 to 800": 0, "800 to 900": 1, "over 900": 5}, "percent_of_heat_by_branch": {"1": 21, "2": 26, "3": 18, "4": 2, "5": 1, "6": 1, "7 to 84": 31}, "modes_that_carry_the_most_heat": [{"branch": 3, "at": "q = (0, 1/7, 0)", "equivalent_wavevectors": 2, "frequency_cm-1": 45, "speed_km_per_s": 5.8, "lifetime_ps": 7.1, "percent_of_heat": 4.9}, {"branch": 3, "at": "q = (0, 0, 1/5)", "equivalent_wavevectors": 2, "frequency_cm-1": 44, "speed_km_per_s": 5.7, "lifetime_ps": 5.7, "percent_of_heat": 3.9}, {"branch": 2, "at": "q = (0, 1/7, 0)", "equivalent_wavevectors": 2, "frequency_cm-1": 23, "speed_km_per_s": 3.1, "lifetime_ps": 19, "percent_of_heat": 3.9}, {"branch": 2, "at": "q = (0, 0, 1/5)", "equivalent_wavevectors": 2, "frequency_cm-1": 24, "speed_km_per_s": 3.1, "lifetime_ps": 16, "percent_of_heat": 3.4}, {"branch": 3, "at": "q = (0, 1/7, 1/5)", "equivalent_wavevectors": 4, "frequency_cm-1": 62, "speed_km_per_s": 5.2, "lifetime_ps": 3.1, "percent_of_heat": 3.0}, {"branch": 3, "at": "q = (1/3, 0, 0)", "equivalent_wavevectors": 2, "frequency_cm-1": 41, "speed_km_per_s": 4.9, "lifetime_ps": 3.7, "percent_of_heat": 2.1}, {"branch": 1, "at": "q = (1/3, 0, 0)", "equivalent_wavevectors": 2, "frequency_cm-1": 23, "speed_km_per_s": 2.8, "lifetime_ps": 11, "percent_of_heat": 2.0}, {"branch": 2, "at": "q = (0, 1/7, 1/5)", "equivalent_wavevectors": 4, "frequency_cm-1": 32, "speed_km_per_s": 2.9, "lifetime_ps": 6.3, "percent_of_heat": 2.0}], "heat_capacity_weighted_anharmonic_linewidth_percent_of_frequency": 5.8, "cubic_forces_at_classical_thermal_displacements_percent_of_harmonic": 20, "four_phonon_percent_of_heat_carrying_phonons_scattering": 17, "tunnelling_percent_of_conductivity": 41}, "ground_state": {"method": "r²SCAN", "program": "dft", "energy_above_hull_meV_per_atom": 0, "magnetic_order": "none"}, "notes_on_the_results": {"notes": ["The direction of the lowest principal value lies 15° from the normal to b and c.", "The conductivity would be 16% higher without four-phonon scattering, and unchanged in the relaxation-time approximation.", "Our own correction for the longest sound waves, which phono3py's mesh samples poorly, gives 10% of the conductivity.", "The grains' walls are taken to scatter every phonon. The conductivity in grains includes 0.58 W/(m K) of tunnelling, which was calculated again with the walls' scattering added to the modes' widths. The values by axis within one grain include tunnelling.", "Tunnelling isn't calculated again for the mean values without four-phonon scattering and with one isotope of each element, but is held at 0.58 W/(m K).", "By the fitted force constants, the lowest optical mode at Γ is 74 cm⁻¹, with 89% of its kinetic energy on La (83% on La2); and the lowest mode of the waves that double the cell, at q = (0, 0, 1/2), is 53 cm⁻¹, moving the atoms mostly along a, with 72% of its kinetic energy on La (54% on La2 and 19% on La1) and 18% on O. A mode can be low because its atoms are heavy, so these shares needn't show which atom is held most loosely.", "At 600 K its phonons are strongly damped. Heat then also shifts their frequencies, which is left out, and can change the value by a third or more.", "A separate calculation of its harmonic spectrum, by frozen waves, found no imaginary mode at its own wavevectors."]}, "run_times": {"this_property": ["Drawing of randomly displaced supercells: 3 s on 4 vCPUs (Intel Xeon).", "r²SCAN single point, 70 runs: from 8 s (112 atoms, 2 k-points) to 45 s (140 atoms, 6 k-points) on 16 vCPUs (AMD EPYC), summing to 22 min.", "r²SCAN single point, 4 runs (84 atoms, 2 k-points): 21 to 22 s each on 4 vCPUs (AMD EPYC), summing to 86 s.", "r²SCAN DFPT permittivity and Born charges with their ground state (28 atoms, 30 k-points, further k-points of its own for the field's response): 28 s on 16 vCPUs (AMD EPYC).", "phono3py and FourPhonon, phonon Boltzmann transport with three-phonon scattering and randomly sampled four-phonon processes, after a fit of force constants to given forces (28 atoms, 210 three-phonon q-points): 8.9 min on 16 vCPUs (AMD EPYC).", "Together these used 8.4 vCPU-hours."]}}